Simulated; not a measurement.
{"material": "ZrO2 with Pr on 18.8% of the cation sites and compensating vacancies on 4.69% of the O sites, stress-free", "series": ["ZrO2 with 6 X on cation sites and 3 anion vacancies, in a cell of 32 formula units, stress-free: the element X changes", "Fluorite oxides with 6 Pr on cation sites and 3 anion vacancies, in a cell of 32 formula units, stress-free: the host changes", "ZrO2 with 2n Pr on cation sites and n anion vacancies, in a cell of 32 formula units, stress-free: the number n changes"], "method": "Plane-wave PAW DFT in our DFT code, with static nuclei, in a neutral periodic cell of 32 formula units, Zr26Pr6O61. Structures were searched with the learned potential PET-MAD, which also proposed the steps, and relaxed on r²SCAN+rVV10's forces at the k-point (¼, ¼, ¼). Values in r²SCAN, PBEsol and LDA are each relaxed again in that functional, on its own lattice, and HSE06's are single points on the r²SCAN+rVV10 structures. Energies, gaps and charges are taken on four k-points that include Γ, after a search for lower electronic states, which also tries spin in the main method, and in the others if the gap is narrow. A gap is between the last filled and the first empty level there, a defect's included. The smooth cutoff is centred at 570 eV, or 510 eV in HSE06. The cell's edges are free and its angles held, but for the monoclinic phase's own. The polar phase's long axis is a, its polar and spacer layers alternate along b, and its polar axis is c. Space groups are those of the pure oxides. Each phase was tested for a plateau by relaxing its atoms further, towards 0.001 eV/Å, and then its cell if they moved, and any fall of over 0.5 meV per formula unit was kept. The cations are in one fixed quasi-random arrangement. The 4f shell of Pr is held in the core. Coordinations are Hoppe's effective ones, with their weighted bond lengths. PET-MAD tried each compensating vacancy or guest anion on each site in turn, separately in each stress-free phase. With several such vacancies that reaches only a few of their arrangements, so a phase's lowest one may lie several to tens of meV per formula unit under the one that is given. The search for the tetragonal phase leans against forms in which Hf and Zr lose their eighth bond, and of two searches for a sevenfold phase, one that keeps it whole is preferred to one that half collapses. Two cells' levels are lined up by the mean electrostatic potential at their O atoms. There is no vibrational, surface or interface energy.", "known_errors": ["The checks against measurements give mean differences, for r²SCAN+rVV10 unless another method is named. Our marks were set beforehand. A value's is in brackets, and changes between compositions or stresses have to be within 50% of their size, with 80% going the right way.", "The polar phase's lattice constants, against measured ones of HfO2 with Ce, Y or Zr and of ZrO2: 0.6% off on 16 values (mark 1%). This met our marks.", "The HSE06 gap, against a film of Hf0.5Zr0.5O2: 6% too high on 1 value (mark 10%). This met our marks.", "The tetragonal phase's energy over the monoclinic's at 0 K, against the heats of that change in hot HfO2 and ZrO2: 28% too high on 2 values (mark 30%); the change is 98% off. This missed our marks.", "Whether the dopants with which one lab found a high remanent polarisation (Y, La, Sr, Ba, Nd, Sm and Er) favour polar over monoclinic HfO2, at 6.25%, more than those with a low one (Al, Ga, In, Mg, Co and Ni): 42 of 42 pairs go the right way. This met our marks. The order within either group wasn't tested.", "Which way HfO2's phases move with more Y, Sr, Ba, Mg or Ce, against experiment: 5 of 6 go the right way. This met our marks. The wrong one is Mg's.", "Other dopants weren't checked, nor the effects of vacancies or strain.", "VASP's r²SCAN+rVV10 differs by 6% on 23 energies (of 36 meV per formula unit on average).", "In undoped crystals, on 33 energies (of 47 meV per formula unit on average), the differences from the RPA are 6% for r²SCAN+rVV10, 33% for r²SCAN, 13% for PBEsol, 35% for LDA and 50% for HSE06.", "A doped cell's stress-free phases are searched twice, the second time harder. So a lower form may remain.", "Another quasi-random arrangement of the dopants changed 84 energies between phases by 24% on average, and 28 meV per formula unit at most."], "doubts": ["Some of these results are doubtful; see the notes after them."], "energy_over_the_monoclinic_phase_meV_per_formula_unit": {"antipolar orthorhombic (Pbca)": {"r²SCAN+rVV10": -17.0, "r²SCAN": -0.4, "PBEsol": -2.5, "HSE06": 12.3, "methods_agree_on_the_sign": "no among these, but there is no value in LDA"}, "tetragonal (P4₂/nmc)": {"r²SCAN+rVV10": -100.8, "r²SCAN": -81.0, "PBEsol": -81.4, "LDA": -111.6, "HSE06": -71.5, "methods_agree_on_the_sign": "yes"}}, "lowest_of_these": {"r²SCAN+rVV10": "tetragonal", "r²SCAN": "tetragonal", "PBEsol": "tetragonal", "LDA": "tetragonal", "HSE06": "tetragonal"}, "r²SCAN+rVV10_over_the_polar_phase_in_two_other_quasi_random_arrangements_searched_once_meV_per_formula_unit": ["no polar phase was found", {"monoclinic": 9.1, "antipolar": -34.9, "tetragonal": -101.6}], "phases": {"polar orthorhombic (Pca2₁)": {"search": "PET-MAD relaxed 515 starts, of which 112 kept this phase, and r²SCAN+rVV10 refined 4.", "not_found": "In r²SCAN+rVV10 it relaxed to a structure nearer to the tetragonal phase. It ended 0.32 Å rms from the pure tetragonal phase, with 3 atoms over 0.7 Å from its sites, and 22% of the way to the antipolar phase. That end lies at -51.0 meV per formula unit from the monoclinic phase."}, "monoclinic (P2₁/c)": {"search": "PET-MAD relaxed 435 starts, of which 173 kept this phase, and r²SCAN+rVV10 refined 18.", "r²SCAN+rVV10": {"a_b_c_A": [5.353, 5.223, 5.283], "angles_deg": [90.0, 90.0, 97.1], "volume_per_cation_site_A3": 36.64, "by_element": {"Pr": {"coordination": 6.6, "bond_A": 2.376, "bader_charge_e": 2.21}, "Zr": {"coordination": 6.3, "bond_A": 2.134, "bader_charge_e": 2.67}, "O": {"coordination": 3.2, "bond_A": 2.157, "bader_charge_e": -1.35}}}, "r²SCAN": {"a_b_c_A": [5.38, 5.245, 5.293], "angles_deg": [90.0, 90.0, 97.4]}, "PBEsol": {"a_b_c_A": [5.346, 5.222, 5.269], "angles_deg": [90.0, 90.0, 97.7]}, "LDA": {"a_b_c_A": [5.29, 5.178, 5.23], "angles_deg": [90.0, 90.0, 97.5]}, "gap_eV": {"r²SCAN+rVV10": 4.21, "r²SCAN": 4.23, "PBEsol": 3.75, "LDA": 3.73, "HSE06": 5.32}, "lowest_sites_found": [{"what": "anion vacancy", "bonded_sites": ["Pr", "Zr", "Zr"], "nearest_dopant_A": 2.1, "nearest_vacancy_A": 2.9}, {"what": "anion vacancy", "bonded_sites": ["Pr", "Zr", "Zr"], "nearest_dopant_A": 2.2, "nearest_vacancy_A": 2.9}, {"what": "anion vacancy", "bonded_sites": ["Pr", "Zr", "Zr"], "nearest_dopant_A": 2.2, "nearest_vacancy_A": 6.4}]}, "antipolar orthorhombic (Pbca)": {"search": "PET-MAD relaxed 491 starts, of which 204 kept this phase, and r²SCAN+rVV10 refined 5.", "r²SCAN+rVV10": {"a_b_c_A": [5.279, 5.166, 5.185], "volume_per_cation_site_A3": 35.35, "by_element": {"Pr": {"coordination": 7.1, "bond_A": 2.41, "bader_charge_e": 2.22}, "Zr": {"coordination": 6.5, "bond_A": 2.144, "bader_charge_e": 2.67}, "O": {"coordination": 3.3, "bond_A": 2.166, "bader_charge_e": -1.36}}}, "r²SCAN": {"a_b_c_A": [5.297, 5.178, 5.203]}, "PBEsol": {"a_b_c_A": [5.264, 5.154, 5.173]}, "gap_eV": {"r²SCAN+rVV10": 4.03, "r²SCAN": 4.05, "PBEsol": 3.54, "HSE06": 5.14}, "lowest_sites_found": [{"what": "anion vacancy", "bonded_sites": ["Pr", "Pr", "Zr"], "nearest_dopant_A": 2.1, "nearest_vacancy_A": 5.4}, {"what": "anion vacancy", "bonded_sites": ["Zr", "Zr", "Zr"], "nearest_dopant_A": 3.6, "nearest_vacancy_A": 4.7}, {"what": "anion vacancy", "bonded_sites": ["Zr", "Zr", "Zr"], "nearest_dopant_A": 3.7, "nearest_vacancy_A": 4.7}]}, "tetragonal (P4₂/nmc)": {"search": "PET-MAD relaxed 371 starts, of which 195 kept this phase, and r²SCAN+rVV10 refined 17.", "r²SCAN+rVV10": {"a_b_c_A": [5.209, 5.186, 5.194], "volume_per_cation_site_A3": 35.08, "by_element": {"Pr": {"coordination": 7.4, "bond_A": 2.419, "bader_charge_e": 2.23}, "Zr": {"coordination": 6.6, "bond_A": 2.15, "bader_charge_e": 2.68}, "O": {"coordination": 3.4, "bond_A": 2.177, "bader_charge_e": -1.36}}, "rms_shift_from_the_pure_phase_A": 0.38, "share_of_Hf_and_Zr_with_eight_bonds_of_those_that_vacancies_allow": 0.43}, "r²SCAN": {"a_b_c_A": [5.226, 5.198, 5.208]}, "PBEsol": {"a_b_c_A": [5.19, 5.17, 5.178]}, "LDA": {"a_b_c_A": [5.142, 5.13, 5.137]}, "gap_eV": {"r²SCAN+rVV10": 4.09, "r²SCAN": 4.12, "PBEsol": 3.6, "LDA": 3.57, "HSE06": 5.23}, "note": "It's nearer to the cubic phase than to the tetragonal one, and that shift is from the cubic one.", "lowest_sites_found": [{"what": "anion vacancy", "bonded_sites": ["Pr", "Zr", "Zr", "Zr"], "nearest_dopant_A": 2.3, "nearest_vacancy_A": 3.7}, {"what": "anion vacancy", "bonded_sites": ["Zr", "Zr", "Zr", "Zr"], "nearest_dopant_A": 4.3, "nearest_vacancy_A": 5.8}, {"what": "anion vacancy", "bonded_sites": ["Pr", "Zr", "Zr", "Zr"], "nearest_dopant_A": 2.3, "nearest_vacancy_A": 3.7}]}, "non-polar orthorhombic (Pbcn)": {"search": "PET-MAD relaxed 507 starts, of which 0 kept this phase, and r²SCAN+rVV10 refined 2.", "not_found": "In r²SCAN+rVV10 it relaxed to a structure nearer to the cubic phase. It ended 0.35 Å rms from the pure cubic phase, with 5 atoms over 0.7 Å from its sites, and 18% of the way to the antipolar phase. That end lies at -75.0 meV per formula unit from the monoclinic phase."}}, "r²SCAN+rVV10_structure_of_the_polar_start's_end": {"cell_A": [[10.468, 0.0, 0.0], [0.0, 10.366, 0.0], [0.0, 0.0, 10.396]], "fractional_positions": {"Pr": "0.0088 0.0232 0.0214; 0.2440 0.4966 0.2615; 0.5082 0.2423 0.2573; 0.5053 0.4949 0.5242; 0.5129 0.7489 0.7649; 0.7633 0.4979 0.2705", "Zr": "0.0220 0.9930 0.5051; 0.0108 0.2500 0.2811; 0.0006 0.2309 0.7406; 0.0063 0.5295 0.0104; 0.0090 0.5002 0.5188; 0.0095 0.7497 0.2725; 0.0136 0.7385 0.7504; 0.2567 0.9917 0.2647; 0.2504 0.9954 0.7630; 0.2687 0.2467 0.0012; 0.2649 0.2423 0.5029; 0.2556 0.4957 0.7723; 0.2594 0.7487 0.0043; 0.2616 0.7429 0.5183; 0.5108 0.0070 0.0027; 0.4974 0.0020 0.5072; 0.4891 0.2440 0.7529; 0.4953 0.5055 0.0216; 0.4988 0.7440 0.2615; 0.7570 0.9997 0.2666; 0.7488 0.0034 0.7377; 0.7526 0.2380 0.0038; 0.7654 0.2360 0.5046; 0.7627 0.5070 0.7661; 0.7388 0.7455 0.0293; 0.7475 0.7530 0.5001", "O": "0.1507 0.1673 0.1462; 0.1215 0.1150 0.3868; 0.1393 0.1299 0.6318; 0.1269 0.1455 0.8745; 0.0175 0.4196 0.1773; 0.1320 0.3631 0.4184; 0.0980 0.3913 0.6829; 0.1559 0.4001 0.9480; 0.1290 0.6544 0.1242; 0.1095 0.6256 0.3902; 0.1386 0.6315 0.6297; 0.1245 0.6250 0.8744; 0.0895 0.9072 0.1842; 0.1581 0.8707 0.4061; 0.1112 0.8843 0.6481; 0.1352 0.8753 0.8922; 0.3872 0.0972 0.1225; 0.3647 0.1172 0.3865; 0.3919 0.1167 0.6297; 0.3676 0.1272 0.8736; 0.3787 0.3652 0.3930; 0.3474 0.3559 0.6474; 0.4042 0.3769 0.8830; 0.3919 0.6197 0.1390; 0.3668 0.6393 0.3929; 0.3719 0.6156 0.6545; 0.3684 0.6209 0.9021; 0.3302 0.8496 0.1541; 0.4085 0.8824 0.3818; 0.3591 0.8768 0.6341; 0.3843 0.8863 0.8961; 0.6521 0.1032 0.1295; 0.6310 0.1015 0.3967; 0.6406 0.1421 0.6420; 0.6099 0.1508 0.8924; 0.3719 0.3663 0.1232; 0.6466 0.3553 0.4087; 0.6093 0.3942 0.7156; 0.6374 0.3698 0.0950; 0.6296 0.6241 0.1400; 0.6201 0.6315 0.3885; 0.6669 0.6337 0.6379; 0.6337 0.5986 0.8986; 0.5780 0.8566 0.1091; 0.6580 0.8586 0.3537; 0.6238 0.8908 0.6115; 0.6729 0.8890 0.8811; 0.8856 0.1858 0.1336; 0.8755 0.1224 0.3741; 0.8944 0.1033 0.6201; 0.8618 0.1229 0.8663; 0.8958 0.3644 0.4081; 0.8498 0.3458 0.6569; 0.8583 0.4025 0.9255; 0.8840 0.6467 0.1461; 0.8759 0.6270 0.4169; 0.9094 0.5913 0.6658; 0.8821 0.6763 0.8989; 0.8382 0.8958 0.1187; 0.8993 0.8760 0.3949; 0.8621 0.8540 0.6666"}}, "notes_on_the_results": {"doubts": ["In LDA, the antipolar phase relaxed to a structure nearer to the cubic phase. It ended 0.36 Å rms from the pure cubic phase, with 5 atoms over 0.7 Å from its sites, and 19% of the way to the polar phase.", "The cell that is listed as tetragonal is so only on average. It has distorted with the cell's own period, and only 43% of the Hf and Zr that could have eight bonds keep them. An undistorted tetragonal phase would lie higher."]}, "run_times": ["one phase's search with PET-MAD, and its r²SCAN+rVV10 relaxations in our DFT code, 20 runs (93 atoms): 1,268 to 10,587 s each on 8 vCPUs (AMD EPYC, AMD EPYC 9755, Intel Xeon).", "tighter r²SCAN+rVV10 relaxations of the phases in our DFT code, 10 runs (93 atoms): 63 to 100 s each on 8 vCPUs (AMD EPYC 9755).", "r²SCAN+rVV10 single points in our DFT code, with a search for lower electronic states and Bader charges (93 atoms): 814 s on 8 vCPUs (AMD EPYC 9755).", "the phases, bands and saddle relaxed again in r²SCAN, in our DFT code, with steps from PET-MAD (93 atoms): 184 s on 8 vCPUs (AMD EPYC 9755).", "tighter r²SCAN relaxations of the phases in our DFT code (93 atoms): 184 s on 8 vCPUs (AMD EPYC 9755).", "r²SCAN single points in our DFT code, with a search for lower electronic states (93 atoms): 257 s on 8 vCPUs (AMD EPYC 9755).", "the phases, bands and saddle relaxed again in PBEsol, in our DFT code, with steps from PET-MAD (93 atoms): 188 s on 8 vCPUs (AMD EPYC 9755).", "tighter PBEsol relaxations of the phases in our DFT code (93 atoms): 117 s on 8 vCPUs (AMD EPYC 9755).", "PBEsol single points in our DFT code, with a search for lower electronic states (93 atoms): 130 s on 8 vCPUs (AMD EPYC 9755).", "the phases, bands and saddle relaxed again in LDA, in our DFT code, with steps from PET-MAD (93 atoms): 482 s on 8 vCPUs (AMD EPYC 9755).", "tighter LDA relaxations of the phases in our DFT code (93 atoms): 88 s on 8 vCPUs (AMD EPYC 9755).", "LDA single points in our DFT code, with a search for lower electronic states (93 atoms): 123 s on 8 vCPUs (AMD EPYC 9755).", "HSE06 single points in our DFT code, with a search for lower electronic states (93 atoms): 26 s on one H100.", "r²SCAN+rVV10 single points in our DFT code, with a search for lower electronic states (93 atoms): 236 s on 8 vCPUs (AMD EPYC 9755)."]}